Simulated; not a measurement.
{"formula": "ScIrSn", "space_group": "P6_3/mmc", "property": "optical response and colour of a metal", "method": {"name": "r²SCAN", "program": "dft", "known_error": "In our tests on 21 metals, its reflectance near 633 nm missed the measured one by 4 percentage points in the median, but by 19 to 28 in copper, TiN and AuAl₂, and in an earlier test by 38 in VN."}, "notes": ["The spectrum is that of independent particles, without local fields or spin–orbit coupling. The free electrons' damping isn't calculated, but taken as 0.1 eV. The transitions between bands are smeared by 0.1 eV, and their lifetimes, which would smooth peaks and dips, are left out.", "A reflectance is a flat surface's at normal incidence, and the colour is that of its mirror reflection in daylight. They and ε are means over polarisations. The film is free-standing and has that mean ε, and the sunlight is AM1.5G. The sphere is far smaller than the wavelength, and a value for a range is a mean over photon energy.", "The lowest plasmon is taken as the first energy at which ε₁ rises through zero with an ε₂ under 2, or under 5 if that zero is sharp. The strongest peak of energy loss can lie far higher. Over 8 eV ε₁ often grazes zero, so the plasmon can be many eV wide, and another zero could have counted. Its energy hasn't been tested against measurement."], "structure": {"cell": {"a": 4.596, "c": 6.075}, "sites": [["Sc", "2a", 0, 0, 0], ["Ir", "2c", "1/3", "2/3", 0.25], ["Sn", "2d", "1/3", "2/3", 0.75]], "relaxed_in": "r²SCAN", "starting_structure": "a calculated one from the Alexandria database"}, "values": {"unscreened_plasma_energy_of_free_electrons_eV": 5.4, "least_unscreened_plasma_energy_over_polarisations_eV": 4.81, "polarisation_of_plasmon_and_onset": "along c", "lowest_plasmon_eV": 9.77, "interband_onset_eV": null, "reflectance_percent": {"450 nm": 48, "550 nm": 49, "633 nm": 48, "650 nm": 48}, "permittivity_at_633_nm": {"ε1": 3.7, "ε2": 17}, "interband_ε2": {"0.5 eV": 17, "0.75 eV": 26, "1 eV": 21, "1.25 eV": 10, "1.5 eV": 12, "2 eV": 17, "3 eV": 13, "5 eV": 9.3}, "colour_CIELAB": {"L*": 75, "a*": -1, "b*": 0, "C*": 1}, "sunlight_absorbed_by_an_opaque_piece_percent": 46, "daylight_through_a_10_nm_film_percent": 26, "width_of_hyperbolic_range_eV": 0.0, "absorption_of_a_small_sphere_in_water_um2_per_um3": {"400 to 700 nm": 14, "700 to 1350 nm": 7.9}, "mean_interband_ε2_from_800_to_2500_nm": 17}, "ground_state": {"method": "r²SCAN", "program": "dft", "energy_above_hull_meV_per_atom": 61, "magnetic_order": "none"}, "notes_on_the_results": {"notes": ["The free electrons' plasma energy is 5.40 eV (4.8 across c and 6.4 along c). The plasmon is given for light polarised along c, where the crystal conducts best. That polarisation's ε₁ first rises through zero at 1.35 eV, but with an ε₂ of 13 that is too damped to count as a plasmon. The lowest zero that is sharp, or has little loss, is the plasmon at 9.77 eV.", "Up to 8 eV, the mean ε₂ of the transitions between bands has local peaks of 25 at 0.8 eV and 18 at 1.9 eV. For light polarised along c, the ε₂ of the transitions between bands is already over 1 at 0.3 eV, the lowest energy that is looked at, so no onset is given. A clear window, in which it stays under 1 just above the plasmon, is looked for only where the plasmon lies under 5 eV.", "At 633 nm, by axis, ε is 6.3 + 14i across c and −1.3 + 25i along c. Depending on the polarisation, it reflects 42% across c and 58% along c, a contrast of 15 points by the unrounded values.", "Between 0.5 and 5 eV, a small sphere of it in water absorbs with its most prominent peak at 1.32 eV, where its cross-section for each volume is 13 μm² per μm³ and ε is −2.9 + 10i for the polarisation that absorbs most. By 5 eV that cross-section has risen further, to 54. The sphere's plasmon needs ε₁ near −3.5 and a small ε₂.", "From 1.88 eV to 3.81 eV, ε₁ is negative for one polarisation and positive for another, and that is the widest of several such stretches. But to count as hyperbolic it has to be larger in size than ε₂ in both, and no such range is 0.05 eV wide. Within that stretch it comes nearest at 2.81 eV, where ε is 5.2 + 15i across c and −5.2 + 15i along c.", "The remaining notes are on the crystal's structure and ground state.", "The crystal lies 61 meV per atom above another structure of this formula, one built by analogy with a form of LuIrSn, in space group P-62m."]}, "run_times": {"this_property": ["r²SCAN single point with independent-particle optics (6 atoms, 700 k-points, 97 bands, k·p interpolation between the k-points): 61 s on 4 vCPUs (Intel Xeon)."]}}